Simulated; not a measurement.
{"formula": "SrMgGe", "space_group": "Pnma", "property": "point defect", "of": {"defect": "Gd on Sr's site"}, "method": {"name": "HSE06 supercell at one k-point, with the atoms held where r²SCAN left them after a search in PBEsol, and corrected for its size, with the 4f electrons of Gd held in the core, as many as Gd³⁺ has", "program": "VASP 6.6.1, with our DFT code for the band gap and the permittivities, and pydefect 0.10.1 for the correction", "known_error": "This sort of defect wasn't checked systematically, but donors' levels deeper than 0.1 eV were 0.3 eV from measured ones on average, and anion vacancies' 0.5 eV; any level at which the 4f shell of Gd gains or loses an electron is missing, and so is any charge that needs one."}, "notes": ["Only the nearest neighbours are listed, so longer bonds may be left out.", "A shallow level's depth isn't the hybrid's own, since the model takes its mass and permittivity from the study in r²SCAN.", "The remaining notes are on the crystal's structure and ground state.", "A real form can lie above another if it is made at high pressure or temperature. DFT can also misrank two forms, as r²SCAN puts rutile above anatase, and hcp Co above bcc."], "caution": "Some of these results are doubtful; see the notes after them.", "structure": {"cell": {"a": 7.842, "b": 4.605, "c": 8.567}, "sites": [["Sr", "4c", 0.0151, 0.25, 0.1834], ["Mg", "4c", 0.1413, 0.25, 0.5629], ["Ge", "4c", 0.2803, 0.25, 0.8914]], "relaxed_in": "r²SCAN", "starting_structure": "a calculated one from the Materials Project"}, "values": {"host_band_gap_eV": 0.39, "stable_charges": [1, 0], "further_charges_may_be_stable": true, "transition_levels": [{"charges": "+1/0", "above_valence_band_eV": 0.39, "below_conduction_band_eV": 0.0, "kind": "shallow donor"}]}, "ground_state": {"method": "r²SCAN", "program": "our DFT code", "energy_above_hull_meV_per_atom": 11, "magnetic_order": "none"}, "notes_on_the_results": {"notes": ["Charges from +1 to −1 were calculated, in a supercell of 48 atoms whose images lie 11.6 Å apart. There, at one mean-value k-point, away from Γ, VASP relaxed eleven defect structures with PBEsol, and then, with r²SCAN, the best at each charge that the defect held. A relaxation stops, often at its first step in the second functional, once it is predicted to gain under 4 meV more in the first or 8 meV in the second, and that gain is counted. One that runs out of steps may have up to 50 meV left. The size correction (after Kumagai and Oba) uses a static permittivity of 23 to 31 by axis, from our DFT code's perturbation theory with r²SCAN. That functional gives this crystal a direct gap of only 0.32 eV, so the permittivity is a rough one, from a coarse k-mesh that avoids the points of high symmetry.", "VASP then ran HSE06 on three of the defect's structures and on the perfect cell, with the atoms held. Those are the states that were stable in r²SCAN or might become so, and the hybrid hasn't tested any other charge. The valence-band top is the perfect cell's highest level, moved by r²SCAN's step from its k-point to the true top, and the gap of 0.4 eV is HSE06's by our DFT code.", "As the Fermi level rises through the gap, the defect's charge goes from +1 to 0. (+1/0) is shallow: no deeper state of its electron was found, and a hydrogen-like model with a calculated band mass of 0.3 free-electron masses binds it by under 0.01 eV. No negative state was found to be stable in the gap (though the crossing (+1/−1) lies only 0.19 eV inside the conduction band).", "Counting from the valence-band top, the study from r²SCAN's energies, in the same gap, has (+1/0) shallow, under 0.01 eV from the conduction-band bottom by a hydrogen-like model.", "At a charge of +1, it has 5 Ge at 3.03 to 3.24 Å, 6 Mg at 3.37 to 3.66 Å and 2 Sr at 3.89 to 3.93 Å, where Sr had 5 Ge at 3.25 to 3.33 Å, 6 Mg at 3.40 to 3.69 Å and 2 Sr at 3.90 Å.", "The 4f electrons of Gd are held in the core, so any band edge, level or trapping that they would bring is left out. At a charge of −1 the extra electrons spread widely from each of the search's usual starting structures that settled in PBEsol, whose conduction band lies too low. So four distorted starting structures were relaxed again at a k-point where that band lies 0.26 eV higher. None gave a settled structure with those electrons localised in the gap. A DX centre isn't ruled out.", "The remaining notes are on the crystal's structure and ground state.", "The crystal lies 11 meV per atom above another structure of this formula, one built by analogy with a form of BaMgGe, in space group P4/nmm.", "In r²SCAN, a gap as narrow as this crystal's is often half the real one, or less."]}, "run_times": {"this_property": ["Our DFT code, r²SCAN single point (12 atoms, 45 k-points): 9 s on 4 vCPUs (AMD EPYC).", "Our DFT code, HSE06 single point with band energies (12 atoms, 54 k-points, bands at 4 k-points): 85 s on 16 vCPUs (AMD EPYC).", "Our DFT code, r²SCAN single point with band energies (12 atoms, 72 k-points, bands at 4 k-points): 10 s on 4 vCPUs (AMD EPYC).", "Our DFT code, r²SCAN DFPT permittivity and Born charges with their ground state (12 atoms, 45 k-points): 1.7 min on 16 vCPUs (AMD EPYC).", "Our DFT code, r²SCAN DFPT Γ-point phonons with their ground state (12 atoms, 45 k-points): 11 min on 16 vCPUs (AMD EPYC).", "pydefect, finite-size charge corrections, 14 runs: 2 to 4 s each on 4 vCPUs, summing to 41 s.", "Its runs, timed or not, include those on the perfect crystal, and the semilocal search for the defect's structures."]}}